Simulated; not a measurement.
{"formula": "FeGa2S4", "space_group": "I-4", "property": "electronic permittivity and Born charges", "method": {"name": "HSE06 perturbation theory, with the ions held, on the structure from r²SCAN, in its magnetic order and averaged over that order's domains", "program": "dft", "known_error": "In our tests of HSE06 on 15 magnetic insulators, beside four in which it gave no value or didn't finish, the electronic permittivity was typically 6% from the measured one, and no crystal's mean error was much over 10%, except in two compounds of Eu, whose values were 20 and 51% too high."}, "notes": ["The indices and the reflectance, at normal incidence, hold well below the gap and above the vibrations, and the polarisability is by Clausius and Mossotti's relation. A single permittivity is a mean over directions, and the single index and the reflectance follow from the mean electronic permittivity. The principal indices are listed lowest first, and the birefringence is their spread.", "Tensors have x along a and y in the plane of a and b, and a Born tensor is that of the atom at its site's listed position, with a row for each direction of the field. An element's sites are numbered in the structure's order.", "The remaining notes are on the crystal's structure and ground state.", "r²SCAN can choose the wrong magnetic order, or give one to a crystal that really has none."], "caution": "Some of these results are doubtful; see the notes after them.", "values": {"electronic_permittivity": 5.57, "refractive_index": 2.36, "principal_refractive_indices": [2.34, 2.34, 2.397], "birefringence": 0.057, "reflectance_below_the_gap": 0.164, "electronic_polarisability_Å3_per_formula_unit": 21.4, "electronic_permittivity_tensor": [[5.47, 0, 0], [0, 5.47, 0], [0, 0, 5.75]], "born_charges_e": [{"site": "Fe", "mean": 1.75, "tensor": [[1.85, 0.42, 0], [-0.42, 1.85, 0], [0, 0, 1.55]]}, {"site": "Ga1", "mean": 2.59, "tensor": [[2.77, -0.44, 0], [0.44, 2.77, 0], [0, 0, 2.25]]}, {"site": "Ga2", "mean": 2.69, "tensor": [[2.4, 0.16, 0], [-0.16, 2.4, 0], [0, 0, 3.25]]}, {"site": "S", "mean": -1.76, "tensor": [[-1.7, -0.39, 0.38], [-0.32, -1.81, -0.55], [0.28, -0.83, -1.76]]}]}, "structure": {"cell": {"a": 5.389, "c": 10.209}, "sites": [["Fe", "2a", 0, 0, 0], ["Ga", "2b", 0, 0, 0.5], ["Ga", "2c", 0, 0.5, 0.25], ["S", "8g", 0.252, 0.2553, 0.8716]], "relaxed_in": "r²SCAN", "starting_structure": "a calculated one from the Alexandria database"}, "ground_state": {"method": "r²SCAN", "program": "dft", "energy_above_hull_meV_per_atom": 9, "magnetic_order": "antiferromagnetic"}, "notes_on_the_results": {"notes": ["Where the gap without exact exchange is narrow or closed, as it is here, HSE06's electronic permittivity can be far off.", "The structure's stability wasn't tested in HSE06. In r²SCAN a vibration at Γ is imaginary, at 65i cm⁻¹.", "The remaining notes are on the crystal's structure and ground state.", "The crystal lies 9 meV per atom above another structure of this formula, one from our own calculations in space group P-42m.", "Without a U, the gap in r²SCAN of a compound with moments on an open d shell can be several times too narrow."]}, "run_times": {"this_property": ["HSE06 single point (14 atoms, 30 k-points, spin-polarised): 25 s on 16 vCPUs (AMD EPYC).", "HSE06 DFPT permittivity and Born charges with their ground state (14 atoms, 30 k-points, further k-points of its own for the field's response, spin-polarised): 9.6 min on 32 vCPUs (Intel Xeon).", "Together these used 5.2 vCPU-hours."]}}